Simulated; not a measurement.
{"formula": "Cs2RbI3", "space_group": "P-3m1", "property": "spin–orbit splittings at the band edges", "method": {"name": "r²SCAN with spin–orbit coupling", "program": "dft", "known_error": "In our tests on 11 semiconductors with no atom heavier than tellurium, r²SCAN's split-off energies were typically 5% under the measured ones (in Carrier and Wei, arXiv:cond-mat/0403409), while its gaps are usually too narrow, and its spin splittings have had only one test against measurement (Sakano et al., arXiv:1205.3005)."}, "notes": ["The bands, and so the gap, were made self-consistent with spin–orbit coupling, with no atom moved.", "The crystal has an inversion, which with time reversal keeps every level twofold, so no band's spins are split.", "The remaining notes are on the crystal's structure and ground state.", "The gap of a halide in r²SCAN+rVV10 is typically 25 to 35% too narrow, by our tests.", "With spin–orbit coupling a gap in r²SCAN+rVV10 is usually too narrow, so it needn't be nearer the real one than the gap without."], "caution": "Some of these results are doubtful; see the notes after them.", "values": {"r²SCAN_gap_without_the_coupling_eV": 4.54, "r²SCAN_gap_with_the_coupling_eV": 4.23, "valence_top_at": "Γ", "conduction_bottom_at": "Γ", "valence_spin_splitting_meV": 0, "valence_spin_splitting_coefficient_α_eV_Å": 0, "conduction_spin_splitting_meV": 0, "conduction_spin_splitting_coefficient_α_eV_Å": 0}, "structure": {"cell": {"a": 5.327, "c": 13.129}, "sites": [["Cs", "2d", "1/3", "2/3", 0.3269], ["Rb", "1a", 0, 0, 0], ["I", "1b", 0, 0, 0.5], ["I", "2d", "1/3", "2/3", 0.8465]], "relaxed_in": "r²SCAN+rVV10", "starting_structure": "a calculated one from the Open Quantum Materials Database"}, "ground_state": {"method": "r²SCAN+rVV10", "program": "dft", "energy_above_hull_meV_per_atom": 29, "magnetic_order": "none"}, "notes_on_the_results": {"notes": ["Without the coupling, the valence edge at Γ has three levels within 8.7 meV. With it, the second pair of levels there lies 6.6 meV lower than the first, and the third 300 meV lower. The closest fit to one threefold level has a split-off energy of 297 meV. That doesn't count as a value, since without the coupling another level lies only 266 meV beyond them, and may be among those pairs.", "Without the coupling, the conduction edge isn't a threefold level that lies clear of the other bands, so it gets no split-off energy."]}, "run_times": {"this_property": ["r²SCAN single point, 2 runs (6 atoms): 5 s (36 k-points) and 8 s (144 k-points) on 4 vCPUs (Intel Xeon).", "r²SCAN single point with band energies, 2 runs (6 atoms, 36 k-points): 12 s (bands at 51 k-points) and 12 s (bands at 3 k-points) on 4 vCPUs (Intel Xeon).", "r²SCAN+SOC single point with band energies (6 atoms, 36 k-points, with a search for the band edges over many further k-points): 12 s on 16 vCPUs (Intel Xeon).", "Together these used 5.7 vCPU-minutes."]}}